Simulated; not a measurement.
{"formula": "Ca3NpO6", "space_group": "R-3", "property": "band gap", "method": {"name": "HSE06, without phonons or spin–orbit coupling", "program": "dft", "known_error": "We have no test on such magnets, and in our tests on four magnetic dioxides of actinides HSE06 missed the measured gap by 0.3 eV on average."}, "notes": ["The least direct gap is taken within one spin.", "Spin–orbit coupling, which is left out, splits a partly filled f shell, and may change this gap markedly.", "Coordinates of k are in the reciprocal axes of the conventional cell.", "The remaining notes are on the crystal's structure and ground state.", "A partly filled 5f shell has several states in r²SCAN, and a calculation can end in one that is up to 0.1 eV per atom above the lowest, with another gap and another ranking of the magnetic orders.", "The ground state's moments on neptunium are the spins alone, without the orbital moments that spin–orbit coupling brings. The real moments on neptunium, and their order, may be quite different, or they may vanish.", "r²SCAN puts the filled 5f levels of neptunium too high and the empty ones too low, so the real gap may be much wider than r²SCAN's, as it was by 1.5 to 2 eV in our tests of three dioxides.", "r²SCAN can choose the wrong magnetic order, or give one to a crystal that really has none."], "caution": "The crystal's structure or ground state is in some doubt; see the notes after the results.", "structure": {"cell": {"a": 9.593, "c": 11.336}, "sites": [["Ca", "18f", 0.0391, 0.2676, 0.2099], ["Np", "3a", 0, 0, 0], ["Np", "3b", 0, 0, 0.5], ["O", "18f", 0.0263, 0.1809, 0.8876], ["O", "18f", 0.0294, 0.1978, 0.4052]], "relaxed_in": "r²SCAN", "starting_structure": "a calculated one from the Alexandria database"}, "values": {"band_gap_eV": 4.35, "gap_type": "between opposite spins", "valence_top_at": "Γ", "conduction_bottom_at": "zone-boundary point k = (0.5, 0.5, 0)", "least_direct_gap_eV": 4.4, "least_direct_gap_at": "Γ", "band_gap_with_spin_orbit_eV": null}, "ground_state": {"method": "r²SCAN", "program": "dft", "energy_above_hull_meV_per_atom": 0, "band_gap_eV": 2.27, "band_gap_with_spin_orbit_eV": 1.91, "magnetic_order": "ferrimagnetic", "kind_of_order_is_decided_in_this_method": false}, "notes_on_the_results": {"notes": ["The valence top is in the spin of the positive moments, and the conduction bottom in the other.", "HSE06 with spin–orbit coupling isn't set up here for magnets. The change that the coupling makes in r²SCAN would leave a gap of 3.98 eV, but what it does to this partly filled shell there needn't hold in HSE06.", "The remaining notes are on the crystal's structure and ground state.", "The magnetic order is undecided, since the lowest states are too close to rank with confidence. Its opposed Np moments are equal, as in an antiferromagnet, and it counts as ferrimagnetic only because no symmetry relates their sites."]}, "run_times": {"this_property": ["HSE06 single point with band energies, 2 runs (20 atoms, 3×3×3 k-mesh, bands at 5 k-points, spin-polarised): 2.4 to 2.5 min each on 16 vCPUs (Intel Xeon).", "PBEsol+U single point, 2 runs (20 atoms, 3×3×3 k-mesh, spin-polarised): 10 to 12 s each on 4 vCPUs (Intel Xeon).", "PBEsol+U search for the lowest filling of the orbitals (20 atoms, 3×3×3 k-mesh, spin-polarised, light settings): 8 s on 4 vCPUs (Intel Xeon).", "Together these used 80 vCPU-minutes."]}}